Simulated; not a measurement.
{"formula": "CuSe", "space_group": "P6_3/mmc", "property": "relaxed structure and ground state", "method": {"name": "PBE0", "program": "dft", "in_general": "The crystal is relaxed with density functional theory in a plane-wave PAW code, using PBE0, a hybrid functional with a quarter of exact exchange, with spin. DFT starts from a learned potential's guess (PET-MAD or PET-OMat) where that lies near the starting structure, and from the starting structure too where the guess goes far. A few collinear magnetic orders are tried wherever a moment survives, and the relaxation keeps the starting symmetry unless such an order lowers it. All this is at 0 K, for perfectly ordered crystals, without zero-point energy, spin–orbit coupling, a Hubbard U or long-range dispersion forces. Here r²SCAN relaxes each crystal first and searches its magnetic orders. PBE0 then relaxes it again on a coarser k-mesh, and its energy is corrected to the usual mesh by the change that r²SCAN shows between the two. In HSE06, where we tested it, that leaves an error of about 2 meV per atom in an insulator, and up to 20 in a metal. Where both functionals give a crystal no moments and a gap of over 0.15 eV, and r²SCAN shows that the coarser mesh displaces its structure, that is corrected in the same way."}, "notes": ["PBE0 began from r²SCAN's result, and ran on a coarser k-mesh. Its energy is corrected to the usual mesh by the change that r²SCAN shows between the two, which in a metal leaves it uncertain by 5 to 20 meV per atom."], "values": {"volume_Å3_per_atom": 20.25, "density_g_per_cm3": 5.84, "formation_energy_eV_per_atom": -0.204, "band_gap_eV": 0.0, "magnetic_order": "none"}, "structure": {"cell": {"a": 4.019, "c": 17.378}, "sites": [["Cu", "2c", "1/3", "2/3", 0.25], ["Cu", "4f", "1/3", "2/3", 0.6074], ["Se", "2d", "1/3", "2/3", 0.75], ["Se", "4e", 0, 0, 0.0676]], "relaxed_in": "PBE0", "starting_structure": "a calculated one from the Materials Project", "before_relaxation": {"space_group": "P6_3/mmc", "cell": {"a": 4.021, "c": 17.485}, "sites": [["Cu", "2c", "1/3", "2/3", 0.25], ["Cu", "4f", "1/3", "2/3", 0.6077], ["Se", "2d", "1/3", "2/3", 0.75], ["Se", "4e", 0, 0, 0.0695]]}}, "notes_on_the_results": {"notes": ["Relaxed CuSe: space group P6_3/mmc, 12 atoms in the primitive cell, 20.25 Å³ per atom, 5.84 g/cm³", "Neighbours: Cu1 has 3 Se at 2.32 Å [CuSe₃ trigonal plane]. Cu2 has 4 Se (3 at 2.42 and 1 at 2.48 Å) [CuSe₄ tetrahedron]. Se1 has 5 Cu (3 at 2.32 and 2 at 2.48 Å). Se2 has 1 Se at 2.35 Å and 3 Cu at 2.42 Å. The shortest Cu–Cu distance is 3.39 Å.", "Formation energy: −0.204 eV per atom, from fcc Cu (space group Fm-3m) and trigonal Se (space group P3_121).", "Magnetism: no moments. No lower state with moments came from a search in r²SCAN, or from a start with high spins in PBE0.", "r²SCAN had relaxed the crystal to 19.88 Å³ per atom.", "Band gap (PBE0): none, so it is a metal."]}, "run_times": {"this_calculation": ["r²SCAN single point, 7 runs (12 atoms): from 6 s (162 k-points, light settings) to 12 s (432 k-points) on 4 vCPUs (AMD EPYC), summing to 71 s.", "r²SCAN relaxation, 2 runs (12 atoms, 5 steps): 9 s (300 k-points) and 17 s (441 k-points) on 16 vCPUs (AMD EPYC).", "PBE0 single point, 2 runs (12 atoms, 98 k-points): 80 s to 2.0 min each on 16 vCPUs (AMD EPYC).", "PBE0 single point, 2 runs (12 atoms, 98 k-points, spin-polarised): 4.6 to 5.6 min each on 32 vCPUs.", "PBEsol+U single point (12 atoms, 16 k-points, spin-polarised): 5 s on 4 vCPUs (AMD EPYC).", "PBE0 relaxation (12 atoms, 98 k-points, 5 steps): 5.5 min on 16 vCPUs (AMD EPYC).", "Together these used 8.0 vCPU-hours."]}}